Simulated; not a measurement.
{"formula": "ZnAlAsSe", "space_group": "R3m", "property": "band gap", "method": {"name": "HSE06, without phonons or spin–orbit coupling, but for the values that name the coupling", "program": "dft", "known_error": "In our tests on 150 semiconductors to which it gave 1 to 4 eV, HSE06 missed the measured gap by 0.3 eV on average, and was up to about 1 eV too narrow in ionic ones."}, "notes": ["The change that spin–orbit coupling makes to the gap is from HSE06 made self-consistent with it.", "In our tests on 16 gaps under 4 eV, HSE06 with the coupling was 0.2 eV narrower than measured on average, and it can be 1 eV narrower in an ionic crystal."], "values": {"band_gap_eV": 2.42, "gap_type": "direct", "valence_top_at": "Γ", "conduction_bottom_at": "Γ", "least_direct_gap_eV": 2.42, "band_gap_with_spin_orbit_eV": 2.31, "least_direct_gap_with_spin_orbit_eV": 2.31}, "structure": {"cell": {"a": 4.011, "c": 19.63}, "sites": [["Zn", "3a", 0, 0, 0], ["Al", "3a", 0, 0, 0.496], ["As", "3a", 0, 0, 0.1234], ["Se", "3a", 0, 0, 0.6205]], "relaxed_in": "r²SCAN", "starting_structure": "a calculated one, made by putting other elements into a structure from the Materials Project or the Crystallography Open Database and relaxing it with the learned potential PET-OMat"}, "ground_state": {"method": "r²SCAN", "program": "dft", "energy_above_hull_meV_per_atom": 1, "band_gap_eV": 2.0, "magnetic_order": "none"}, "run_times": {"this_property": ["HSE06 single point (4 atoms, 108 k-points): 10 s on 16 vCPUs (AMD EPYC).", "r²SCAN+SOC single point with band energies (4 atoms, 64 k-points, with a search for the band edges): 24 s on 4 vCPUs (AMD EPYC).", "HSE06+SOC single point (4 atoms, 108 k-points): 44 s on 16 vCPUs (AMD EPYC).", "Together these used 16 vCPU-minutes."]}}